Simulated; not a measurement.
{"material": "amorphous Si₅₅Y₃₇Mg₈ oxide", "family": "silicate, aluminate and oxynitride glasses", "design": {"Al": 0, "Mg": 8, "Sr": 0, "La": 0, "Y": 37, "Sc": 0, "Ta": 0, "Ti": 0, "nitrogen": 0}, "nominal_atomic_percent": {"Si": 20.11, "Y": 13.53, "Mg": 2.92, "O": 63.44}, "method": "A learned potential (a NEP fitted to r²SCAN) cooled 16 melts of about 399 atoms from 3856 K at 7 K/ps in LAMMPS. Anions were kept from pairing in the melts, and any percentage of N in the name is of the anions. The densities and neighbours are the potential's, at 300 K, over the 16 that stayed amorphous. The mean coordination counts the anions around a cation, which lie within 2.7 Å of Mg, 2.1 Å of Si and 3 Å of Y. The neighbours are counted in the same way. The rest are means over small cells, which the potential quenched faster. r²SCAN in the DFT code relaxed the atoms without spin, in a cell whose volume the potential had set, and HSE06 was run on the result. A gap lies between a cell's highest filled and lowest empty levels at Γ, so tail and defect states count. The formation energy is from the elements' crystals and O₂ and N₂ molecules, with no correction. The quench is many orders of magnitude faster than any real melt's, and the glass has no hydrogen or pores, so a deposited film may be denser or lighter. This composition may crystallise or unmix when it is really melted.", "check_against_measurements": {"summary": "This method's density was compared with 56 measurements on bulk silicate, aluminate and oxynitride glasses, of which 23 were new after the potential's last refit. It was 4% low on average and 11% low at worst, in the only glass with Ta, and a change between two glasses was off by 3.7% (root mean square). Only one glass had Ti, and every one with nitrogen also had Mg, Sr, Sc, Y or La. The number density is the same quantity over the known mean mass, so it has the same errors. No deposited film was compared, and nor was any gap, formation energy or coordination number.", "properties": {"density": {"bar": "met", "least_change_taken_as_resolved": "8%"}, "number density": {"bar": "met", "least_change_taken_as_resolved": "8%"}}}, "density_g_per_cm3": {"mean": 3.473, "standard_error": 0.011}, "atoms_per_nm3": {"mean": 73.311, "standard_error": 0.223}, "mean_coordination": {"mean": 5.017, "standard_error": 0.012}, "formation_energy_ev_per_atom": {"mean": -3.252, "standard_error": 0.012}, "r2scan_gap_ev": {"mean": 4.606, "standard_error": 0.093}, "hse06_gap_ev": {"mean": 5.672, "standard_error": 0.095}, "each_glass_density_g_per_cm3": [3.538, 3.486, 3.495, 3.424, 3.473, 3.412, 3.447, 3.477, 3.491, 3.555, 3.511, 3.514, 3.449, 3.445, 3.425, 3.43], "neighbours": {"Mg": {"O": {"number": 4.856, "distance_angstrom": 2.083}}, "Si": {"O": {"number": 4.003, "distance_angstrom": 1.634}}, "Y": {"O": {"number": 6.559, "distance_angstrom": 2.368}}}, "small_cells": {"asked": 6, "relaxed": 6, "with_hse06": 6, "whose_relaxation_ended_early": 0, "with_crystalline_order": 0}, "run_times": ["a learned potential's quench at 7 K/ps in LAMMPS, 4 melts to a run, 4 runs (399 to 400 atoms): 3,776 to 4,305 s each on 4 vCPUs (AMD EPYC).", "a learned potential's quench of 6 small cells in LAMMPS (77 atoms): 213 s on 4 vCPUs (AMD EPYC).", "r²SCAN relaxation, 6 runs (77 to 82 atoms): 33 to 130 s each on 16 vCPUs (AMD EPYC, Intel Xeon).", "r²SCAN single point, 6 runs (77 to 82 atoms): 8 to 10 s each on 16 vCPUs (AMD EPYC).", "HSE06 single point, 6 runs (77 to 82 atoms): 19 to 24 s each on 16 vCPUs (AMD EPYC)."]}